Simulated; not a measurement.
{"formula": "Tl2S", "space_group": "R3", "property": "the gap in a hybrid made for molecules, with unscreened exchange at long range", "method": {"name": "a long-range corrected hybrid, starting from the crystal as relaxed in r²SCAN+rVV10", "program": "dft", "settings": {"hybrid": "CAM-B3LYP"}, "run_in": "CAM-B3LYP", "as_run": ["The DFT code calculated the crystal as relaxed in r²SCAN+rVV10, with no atom moved, in CAM-B3LYP, which has 19% exact exchange at short range and 65% at long range, with parameters fitted to molecules."], "in_general": "CAM-B3LYP (Yanai et al., 2004) and LC-ωPBE (Vydrov and Scuseria, 2006) lack a crystal's screening. Spin–orbit coupling and zero-point motion are left out. Allowing for those, in our tests CAM-B3LYP's gaps were 1 to 3 eV too wide in semiconductors and main-group oxides, and LC-ωPBE's 4 to 5, reaching 5 and 7 with partly filled d shells. CAM-B3LYP was within about 1 eV in alkali halides and alkaline-earth fluorides. The DFT code gives the levels and the moments. Our own scripts find the band edges, taking levels between the k-mesh's points from a like hybrid of shorter range.", "caveats": ["Spin–orbit coupling, which is left out, may narrow this gap. In our tests on 202 insulators with thallium, pooled over methods from PBE and r²SCAN to hybrids and G₀W₀, it took 0.15 eV off the gap in the median, and up to 1.0."]}, "notes": ["The DFT code calculated the crystal as relaxed in r²SCAN+rVV10, with no atom moved, in CAM-B3LYP, which has 19% exact exchange at short range and 65% at long range, with parameters fitted to molecules."], "values": {"band_gap_by_CAM-B3LYP_in_eV": 3.57}, "structure": {"cell": {"a": 12.185, "c": 18.175}, "sites": [["Tl", "9b", 0.0758, 0.8754, 0], ["Tl", "9b", 0.0918, 0.5611, 0.9788], ["Tl", "9b", 0.0926, 0.5666, 0.3093], ["Tl", "9b", 0.197, 0.4231, 0.8488], ["Tl", "9b", 0.202, 0.0775, 0.8268], ["Tl", "9b", 0.2041, 0.0809, 0.4933], ["S", "3a", 0, 0, 0.1147], ["S", "3a", 0, 0, 0.3818], ["S", "3a", 0, 0, 0.7142], ["S", "9b", 0.0021, 0.6601, 0.1021], ["S", "9b", 0.0074, 0.3413, 0.7239]], "relaxed_in": "r²SCAN+rVV10", "starting_structure": "a measured one from the Crystallography Open Database"}, "notes_on_the_results": {"notes": ["Band gap (CAM-B3LYP): 3.57 eV, indirect, from Γ to the zone-boundary point k = (0, 0.5, 1). The least direct gap is 3.79 eV, at Γ. Spin–orbit coupling, which is left out, may narrow this gap. In our tests on 202 insulators with thallium, pooled over methods from PBE and r²SCAN to hybrids and G₀W₀, it took 0.15 eV off the gap in the median, and up to 1.0. r²SCAN+rVV10's own gap is 1.16 eV, from Γ to a point near k = (0.15, 0.26, 0.78), and its least direct gap is 1.29 eV. Here k is in the reciprocal axes of the conventional cell."]}, "run_times": {"this_calculation": ["CAM-B3LYP single point (27 atoms, 3×3×3 k-mesh): 1.9 min on 32 vCPUs (AMD EPYC).", "The DFT code, double-range-separated hybrid single point with band energies (27 atoms, 3×3×3 k-mesh, bands at 4 k-points): 4.9 min on 32 vCPUs (AMD EPYC).", "Together these used 3.6 vCPU-hours."]}}